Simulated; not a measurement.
{"formula": "ZnCO3", "space_group": "R-3c", "property": "point defect", "of": {"defect": "F on O's site"}, "method": {"name": "HSE06 supercell at one k-point, with the atoms held where r²SCAN left them after a search in PBEsol, and corrected for its size", "program": "VASP 6.6.1, with our DFT code for the band gap and the permittivities, and pydefect 0.10.1 for the correction", "known_error": "Twenty donors' levels were 0.13 eV from measured ones on average, but the eight deeper than 0.1 eV were 0.3 off and the worst 1.2."}, "notes": ["Charges from +1 to −1 were calculated, in a supercell of 110 atoms whose images lie 10.3 Å apart. There, at one mean-value k-point, away from Γ, VASP relaxed ten defect structures with PBEsol, and then, with r²SCAN, the best at each charge that the defect held. A relaxation stops, often at its first step in the second functional, once it is predicted to gain under 4 meV more in the first or 8 meV in the second, and that gain is counted. One that runs out of steps may have up to 50 meV left. The size correction (after Kumagai and Oba) uses a static permittivity of 8.9 to 10.1 by axis.", "Only the nearest neighbours are listed, so longer bonds may be left out.", "The remaining notes are on the crystal's structure and ground state.", "The gap in r²SCAN is typically 20 to 30% too narrow, by our tests."], "caution": "Some of these results are doubtful; see the notes after them.", "values": {"host_band_gap_eV": 5.83, "stable_charges": [1, 0, -1], "transition_levels": [{"charges": "+1/0", "above_valence_band_eV": 4.21, "below_conduction_band_eV": 1.62}, {"charges": "0/-1", "above_valence_band_eV": 4.24, "below_conduction_band_eV": 1.58}]}, "structure": {"cell": {"a": 4.65, "c": 14.959}, "sites": [["Zn", "6b", 0, 0, 0], ["C", "6a", 0, 0, 0.25], ["O", "18e", 0.2763, 0, 0.25]], "relaxed_in": "r²SCAN", "starting_structure": "a measured one from the Crystallography Open Database"}, "ground_state": {"method": "r²SCAN", "program": "our DFT code", "energy_above_hull_meV_per_atom": 0, "magnetic_order": "none"}, "notes_on_the_results": {"notes": ["VASP then ran HSE06 on three of the defect's structures and on the perfect cell, with the atoms held. Those are the states that were stable in r²SCAN or might become so, and the hybrid hasn't tested any other charge. The valence-band top is the perfect cell's highest level, moved by r²SCAN's step from its k-point to the true top, and the gap of 5.8 eV is HSE06's by our DFT code.", "As the Fermi level rises through the gap, the defect's charge goes from +1 to 0, then −1. (+1/0) lies 4.21 eV above the valence-band top and 1.62 eV below the conduction-band bottom. (0/−1) lies 4.24 eV above the valence-band top and 1.58 eV below the conduction-band bottom.", "Counting from the valence-band top, the study from r²SCAN's energies, in the same gap, has (+1/0) at 3.93 eV; (0/−1) at 4.25 eV.", "At a charge of +1, it has 1 C at 1.41 Å, where O had 1 C at 1.29 Å. At a charge of 0, with one unpaired electron and 57% of the atoms' spin on one C, it has 2 Zn at 2.00 Å and 1 C at 1.99 Å, where O had 1 C at 1.29 Å and 2 Zn at 2.11 Å, and lies 0.3 Å off the site. At a charge of −1, it has 2 Zn at 1.85 to 1.98 Å and 1 C at 2.20 Å, where O had 1 C at 1.29 Å and 1 Zn at 2.11 Å, and lies 0.8 Å off the site.", "The charge 0 is stable by only 0.02 eV, which is within this method's error, so it may not be stable at all. HSE06 often makes so wide a gap too narrow, by a few tenths of an eV or, in the widest, by over 2 eV, so levels may lie further from one edge or both than is given, and one just inside the true gap may be missed.", "The remaining notes are on the crystal's structure and ground state.", "Learned potentials relaxed some other structures of this formula and put them higher, and DFT didn't calculate them, so one may still be lower."]}, "run_times": {"this_property": ["Our DFT code, r²SCAN single point (10 atoms, 100 k-points): 6 s on 4 vCPUs (AMD EPYC).", "Our DFT code, HSE06 single point with band energies (10 atoms, 4×4×4 k-mesh, bands at 2 k-points): 12 s on 16 vCPUs (AMD EPYC).", "Our DFT code, r²SCAN single point with band energies (10 atoms, 200 k-points, bands at 4 k-points): 6 s on 4 vCPUs (AMD EPYC).", "Our DFT code, r²SCAN DFPT Γ-point phonons, permittivity and Born charges with their ground state (10 atoms, 100 k-points, further k-points of its own for the field's response): 12 s on 16 vCPUs (AMD EPYC).", "pydefect, finite-size charge corrections, 11 runs: 2 to 4 s each on 4 vCPUs, summing to 27 s.", "Its runs, timed or not, include those on the perfect crystal, and the semilocal search for the defect's structures."]}}